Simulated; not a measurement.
{"formula": "Y4MgS5", "space_group": "I4/m", "property": "band gap", "method": {"name": "HSE06, without phonons or spin–orbit coupling", "program": "dft", "known_error": "In our tests HSE06 closed several narrow gaps, of up to 0.3 eV, and an optical one of 0.75 eV. A zero can also be false where the real crystal has a lower symmetry."}, "notes": ["The calculation keeps the crystal's symmetry, so it could miss a gap that needs orbitals or charges to order, or atoms to pair."], "values": {"band_gap_eV": 0.0}, "structure": {"cell": {"a": 8.65, "c": 5.488}, "sites": [["Y", "8h", 0.1973, 0.4021, 0], ["Mg", "2a", 0, 0, 0], ["S", "2b", 0, 0, 0.5], ["S", "8h", 0.0956, 0.7153, 0]], "relaxed_in": "r²SCAN", "starting_structure": "a calculated one from the Alexandria database"}, "ground_state": {"method": "r²SCAN", "program": "dft", "energy_above_hull_meV_per_atom": 55, "band_gap_eV": 0.0, "magnetic_order": "none"}, "run_times": {"this_property": ["HSE06 single point with band energies (10 atoms, 5×5×5 k-mesh, bands at 6 k-points): 25 s on 16 vCPUs (AMD EPYC)."]}}